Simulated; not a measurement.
{"material": "amorphous B₀.₆Sm₀.₄O₁.₅ on monolayer WSe₂", "family": "amorphous insulators on monolayer channels", "design": {"channel": "WSe2", "host": "B", "guest": "Sm", "share": 0.4, "nitrogen": 0}, "what": "one periodic stack of amorphous B₀.₆Sm₀.₄O₁.₅ and monolayer WSe₂, with two interfaces", "formula": "Sm22W12B32H8O85Se24", "method": "A stack is periodic, with one perfect trigonal prismatic sheet of 12 formula units between the two faces of a film of the insulator. The film was melted and quenched alone by the learned potential PET-MAD, with every mass set to 25 u, and four hydrogens on each face, which extra anions balance (two H₂O in an oxide). Restraints kept it within 21 Å, the anions apart, and each hydrogen on an anion near its face. That potential, with D3's dispersion, laid the sheet on the film and set the stack's height. Then r²SCAN+rVV10 relaxed its atoms for up to about eight steps at Γ, and r²SCAN at one other k-point lined up the sheet and the film's middle by the potentials at their atoms. The insulator's edges are medians over 6 cells of the glass alone, which PET-MAD quenched and r²SCAN relaxed. They are from PBE0 with 1/ε∞ of exact exchange, in one snapshot of PET-MAD's zero-point and 300 K vibrations. The sheet is cut from the 2H crystal, as r²SCAN+rVV10 relaxes that. Its edges are the free sheet's in HSE06, each moved as spin–orbit coupling moves r²SCAN's. The code is our DFT code, but for the crystal, the spin–orbit shifts and the glass's ε∞, which are VASP's.", "check_against_measurements": {"summary": "This method failed its check, against 20 barriers for holes by photoemission on MoS₂ and WS₂ of one or more layers. A change of insulator was 1.31 eV off (root mean square), where 0.5 was allowed and predicting no change gives 1.28. The values were 1.0 eV off, and the worst, one each of TiO₂ and ZnO, 2.5 eV. Three changes of channel on silica were 0.95 eV off, against 0.57. Six conduction edges by internal photoemission were from 0.4 eV too low to 1.4 eV too high. These figures are from before hydrogen was tethered to the anions in the melt. The channel's gap, which the barrier for electrons subtracts, is unchecked, as are the density, the permittivity and the bonds.", "properties": {}}, "known_limit": "Where our DFT code holds a lanthanide's 4f shell in the core, it uses pslibrary's PAW files with an added f projector. That projector was set by agreement with VASP, so a repeat in VASP isn't wholly independent.", "caveats": ["The barriers rest on the dipoles of the film's faces, which the potential and the assumed amount of hydrogen set, and the standard errors leave that out. The potential feels no long-range field, and nothing keeps a film unpolarised. So a stack's barriers are for the film's middle, between faces whose own can differ by 2 eV. An insulator that is grown on a sheet may meet it quite differently, and its screening of the sheet's gap isn't included.", "A stack has a gap if r²SCAN gives it over 0.3 eV at its one k-point. The others are averaged in, and the mean is unsound if they are the majority.", "The learned potential treated Sm as Y. DFT has Sm with its 4f shell in the core, so the edges leave out any 4f levels.", "By our own rule, a cell is partly crystallised if its cations' strongest Bragg peak is over half a perfect crystal's. Glassy ones have 0.15 to 0.4 of it, and some lie between.", "The hybrid's gaps of these glasses can miss those of real films by about 2 eV either way. Silica's is 9.9 eV against a measured 8.9 (Afanas'ev and Stesmans, 2000).", "The quick quench leaves defects in some films, such as molecules of water, or silicon with under four anions."], "this_stack": {"electron_barrier_ev": 2.173, "hole_barrier_ev": 3.307, "r2scan_gap_at_one_k_point_ev": 2.261}, "mean_of_all_stacks": {"electron_barrier_ev": 2.225, "hole_barrier_ev": 3.255, "percent_with_a_gap": 100.0}, "partly_crystallised": false, "strongest_bragg_peak_of_the_cations": 0.145, "closest_pair_across_without_hydrogen": {"atoms": "Se–B", "angstrom": 2.76}, "hydrogens_on_no_anion": 0, "oxygens_with_two_or_more_hydrogens": 2, "quench_ps": 15.0, "structure_from_learned_potential": {"lattice_angstrom": [[11.424, 0.0, 0.0], [-5.712, 9.894, 0.0], [0.0, 0.0, 25.751]], "sites_fractional": [["W", 0.1617, 0.6587, 0.0609], ["Se", 0.8285, 0.3258, 0.9981], ["Se", 0.8286, 0.3256, 0.1265], ["W", 0.3289, 0.993, 0.0606], ["Se", 0.9945, 0.6588, 0.9968], ["Se", 0.9964, 0.6593, 0.1262], ["W", 0.1627, 0.1585, 0.0612], ["Se", 0.8306, 0.8287, 0.998], ["Se", 0.8291, 0.826, 0.1263], ["W", 0.3295, 0.4941, 0.0603], ["Se", 0.9961, 0.1596, 0.998], ["Se", 0.9966, 0.1602, 0.1263], ["W", 0.4961, 0.8263, 0.061], ["Se", 0.1611, 0.4919, 0.9962], ["Se", 0.1637, 0.4935, 0.1256], ["W", 0.4963, 0.3256, 0.0607], ["Se", 0.1616, 0.992, 0.9962], ["Se", 0.1633, 0.993, 0.1257], ["W", 0.6623, 0.6595, 0.0614], ["Se", 0.3288, 0.3254, 0.9961], ["Se", 0.3299, 0.3274, 0.1239], ["W", 0.8287, 0.9938, 0.0623], ["Se", 0.4974, 0.6606, 0.996], ["Se", 0.4952, 0.6592, 0.1255], ["W", 0.6613, 0.1588, 0.0617], ["Se", 0.3289, 0.8256, 0.9962], ["Se", 0.3287, 0.8261, 0.1248], ["W", 0.8289, 0.4928, 0.0621], ["Se", 0.4962, 0.159, 0.9961], ["Se", 0.4945, 0.1593, 0.1258], ["W", 0.9968, 0.8261, 0.0617], ["Se", 0.6633, 0.4928, 0.997], ["Se", 0.661, 0.4922, 0.126], ["W", 0.9961, 0.3269, 0.0619], ["Se", 0.6635, 0.9937, 0.9969], ["Se", 0.6609, 0.9922, 0.1263], ["Sm", 0.7146, 0.9692, 0.7704], ["O", 0.1912, 0.6102, 0.7208], ["O", 0.2973, 0.3543, 0.367], ["O", 0.0733, 0.9592, 0.7885], ["O", 0.4787, 0.9565, 0.5636], ["O", 0.0724, 0.4655, 0.3303], ["O", 0.5715, 0.4386, 0.3658], ["B", 0.3998, 0.5636, 0.4853], ["O", 0.7457, 0.6826, 0.8971], ["O", 0.05, 0.3256, 0.8307], ["B", 0.1986, 0.5723, 0.447], ["O", 0.286, 0.8236, 0.7714], ["B", 0.2769, 0.2865, 0.2342], ["O", 0.1778, 0.3425, 0.5899], ["Sm", 0.1848, 0.682, 0.3295], ["Sm", 0.27, 0.4937, 0.6626], ["O", 0.6376, 0.0361, 0.686], ["O", 0.3958, 0.9524, 0.4292], ["O", 0.9831, 0.6357, 0.2891], ["O", 0.8717, 0.7389, 0.6457], ["O", 0.1507, 0.8313, 0.5175], ["O", 0.5925, 0.4979, 0.8357], ["B", 0.9053, 0.0831, 0.6975], ["O", 0.9567, 0.6979, 0.3991], ["B", 0.2012, 0.6953, 0.7621], ["O", 0.5347, 0.189, 0.4399], ["O", 0.7454, 0.2829, 0.4841], ["Sm", 0.4141, 0.2105, 0.6527], ["O", 0.649, 0.8777, 0.5963], ["O", 0.2471, 0.1138, 0.4583], ["O", 0.9009, 0.6529, 0.801], ["B", 0.447, 0.0551, 0.5711], ["O", 0.6124, 0.3954, 0.4803], ["O", 0.03, 0.3857, 0.6715], ["B", 0.8093, 0.2768, 0.3639], ["B", 0.2086, 0.8997, 0.5602], ["O", 0.7732, 0.2934, 0.7844], ["O", 0.0518, 0.2799, 0.2873], ["O", 0.3775, 0.4008, 0.2442], ["O", 0.6868, 0.6352, 0.2921], ["Sm", 0.666, 0.7512, 0.6514], ["O", 0.7388, 0.0048, 0.8516], ["O", 0.0127, 0.0811, 0.3548], ["O", 0.3723, 0.3713, 0.6811], ["O", 0.3197, 0.6213, 0.4758], ["O", 0.8992, 0.2988, 0.5951], ["B", 0.5134, 0.0545, 0.4422], ["O", 0.3163, 0.9651, 0.8687], ["Sm", 0.5352, 0.4702, 0.5416], ["O", 0.011, 0.4369, 0.2399], ["B", 0.0218, 0.6735, 0.8235], ["B", 0.9701, 0.3201, 0.8709], ["B", 0.8011, 0.6219, 0.62], ["O", 0.6862, 0.5958, 0.5957], ["O", 0.5074, 0.6394, 0.517], ["O", 0.16, 0.8379, 0.6081], ["B", 0.7333, 0.153, 0.4833], ["O", 0.3594, 0.2957, 0.575], ["Sm", 0.692, 0.0778, 0.5996], ["Sm", 0.4212, 0.3109, 0.4203], ["B", 0.2359, 0.2789, 0.5658], ["Sm", 0.7839, 0.5499, 0.3414], ["B", 0.9163, 0.789, 0.3933], ["Sm", 0.0006, 0.3964, 0.7573], ["O", 0.1056, 0.4363, 0.4524], ["O", 0.5862, 0.7295, 0.3456], ["O", 0.7753, 0.8779, 0.2937], ["Sm", 0.3209, 0.0332, 0.7816], ["O", 0.2956, 0.2037, 0.7463], ["Sm", 0.461, 0.5067, 0.3191], ["B", 0.2946, 0.3112, 0.7241], ["O", 0.8021, 0.7587, 0.3671], ["O", 0.2084, 0.3547, 0.7421], ["O", 0.7737, 0.806, 0.7945], ["B", 0.638, 0.202, 0.7875], ["Sm", 0.0721, 0.6248, 0.6492], ["O", 0.2816, 0.1725, 0.8512], ["O", 0.2058, 0.0374, 0.6574], ["Sm", 0.1819, 0.8654, 0.4378], ["B", 0.7035, 0.9389, 0.2739], ["O", 0.3773, 0.4382, 0.4729], ["B", 0.5514, 0.0554, 0.7151], ["O", 0.1983, 0.8934, 0.3441], ["O", 0.3728, 0.6739, 0.3183], ["O", 0.9631, 0.0499, 0.8684], ["O", 0.5907, 0.7592, 0.7387], ["O", 0.7775, 0.0494, 0.2463], ["B", 0.8603, 0.0805, 0.8728], ["O", 0.546, 0.24, 0.7972], ["B", 0.7839, 0.4511, 0.6724], ["O", 0.0877, 0.6151, 0.7967], ["B", 0.6665, 0.5905, 0.8667], ["Sm", 0.9742, 0.0684, 0.2685], ["O", 0.2216, 0.6148, 0.6039], ["Sm", 0.0911, 0.3065, 0.3766], ["O", 0.5644, 0.8785, 0.2858], ["B", 0.5058, 0.7659, 0.318], ["O", 0.8895, 0.2027, 0.8974], ["O", 0.7624, 0.3443, 0.3434], ["Sm", 0.4302, 0.7432, 0.5698], ["O", 0.1494, 0.1988, 0.5237], ["O", 0.8353, 0.5181, 0.6234], ["Sm", 0.9394, 0.8104, 0.7295], ["B", 0.0156, 0.0397, 0.4023], ["O", 0.318, 0.0312, 0.5617], ["O", 0.9119, 0.146, 0.6502], ["B", 0.1654, 0.9075, 0.6548], ["O", 0.8831, 0.4957, 0.7101], ["Sm", 0.0214, 0.3117, 0.5268], ["O", 0.9278, 0.1491, 0.7442], ["O", 0.7043, 0.6349, 0.7306], ["O", 0.8522, 0.9461, 0.6982], ["O", 0.9644, 0.435, 0.883], ["O", 0.1843, 0.6619, 0.4164], ["Sm", 0.122, 0.176, 0.8038], ["B", 0.1572, 0.1445, 0.4764], ["B", 0.0425, 0.3931, 0.2841], ["B", 0.1287, 0.91, 0.3094], ["O", 0.3002, 0.8246, 0.2541], ["O", 0.0693, 0.7563, 0.8647], ["O", 0.4452, 0.0693, 0.7031], ["B", 0.6786, 0.7228, 0.758], ["O", 0.8584, 0.2121, 0.3851], ["O", 0.5434, 0.1755, 0.5916], ["O", 0.6526, 0.3718, 0.684], ["Sm", 0.9344, 0.8444, 0.8555], ["O", 0.4602, 0.6269, 0.629], ["Sm", 0.7012, 0.453, 0.7694], ["B", 0.7162, 0.7519, 0.3223], ["O", 0.8219, 0.1371, 0.5122], ["O", 0.5823, 0.0645, 0.7711], ["B", 0.9525, 0.2825, 0.6397], ["O", 0.0535, 0.135, 0.443], ["O", 0.9983, 0.9155, 0.4167], ["O", 0.623, 0.0467, 0.4606], ["O", 0.1158, 0.8147, 0.6947], ["O", 0.1781, 0.1698, 0.227], ["B", 0.6363, 0.2943, 0.4693], ["O", 0.0556, 0.9199, 0.2758], ["H", 0.397, 0.8577, 0.2583], ["H", 0.9797, 0.6986, 0.2649], ["H", 0.2849, 0.8132, 0.2169], ["H", 0.9912, 0.5086, 0.2488], ["H", 0.2956, 0.0338, 0.8813], ["H", 0.8964, 0.4154, 0.9089], ["H", 0.37, 0.2521, 0.8527], ["H", 0.2307, 0.8761, 0.8705]]}, "structure_after_r2scan": {"lattice_angstrom": [[11.424, 0.0, 0.0], [-5.712, 9.894, 0.0], [0.0, 0.0, 25.751]], "sites_fractional": [["W", 0.1743, 0.6463, 0.0652], ["Se", 0.8417, 0.3152, 0.0022], ["Se", 0.8406, 0.3134, 0.1308], ["W", 0.3418, 0.9818, 0.0642], ["Se", 0.0082, 0.6468, 0.0004], ["Se", 0.0097, 0.6487, 0.1307], ["W", 0.1744, 0.1459, 0.0646], ["Se", 0.8441, 0.8162, 0.0004], ["Se", 0.8419, 0.8138, 0.1297], ["W", 0.3423, 0.4826, 0.0637], ["Se", 0.0088, 0.1494, 0.0012], ["Se", 0.0086, 0.1466, 0.1305], ["W", 0.5098, 0.8142, 0.0643], ["Se", 0.1733, 0.4802, 0.9998], ["Se", 0.1781, 0.4818, 0.1301], ["W", 0.5108, 0.3145, 0.0639], ["Se", 0.1746, 0.9805, 0.9993], ["Se", 0.1763, 0.9812, 0.1299], ["W", 0.6751, 0.6471, 0.0644], ["Se", 0.3419, 0.3136, 0.9992], ["Se", 0.3431, 0.3149, 0.1266], ["W", 0.8416, 0.9817, 0.0653], ["Se", 0.5095, 0.6482, 0.9991], ["Se", 0.5087, 0.6473, 0.1293], ["W", 0.6744, 0.1463, 0.0653], ["Se", 0.3412, 0.8133, 1.0], ["Se", 0.3425, 0.8148, 0.1289], ["W", 0.842, 0.482, 0.0662], ["Se", 0.5095, 0.147, 0.9993], ["Se", 0.508, 0.1477, 0.1296], ["W", 0.0103, 0.8147, 0.0652], ["Se", 0.6776, 0.4815, 0.9998], ["Se", 0.6739, 0.4811, 0.1301], ["W", 0.0094, 0.3153, 0.0662], ["Se", 0.676, 0.9815, 0.9996], ["Se", 0.6738, 0.9795, 0.1299], ["Sm", 0.7094, 0.9643, 0.7676], ["O", 0.1793, 0.6036, 0.7258], ["O", 0.3037, 0.3658, 0.3586], ["O", 0.054, 0.9542, 0.7938], ["O", 0.4929, 0.9821, 0.5488], ["O", 0.0973, 0.5043, 0.3262], ["O", 0.5836, 0.466, 0.368], ["B", 0.3834, 0.5602, 0.4779], ["O", 0.6924, 0.6647, 0.8959], ["O", 0.0328, 0.3172, 0.8346], ["B", 0.1784, 0.578, 0.4478], ["O", 0.2778, 0.8093, 0.7793], ["B", 0.3175, 0.296, 0.2331], ["O", 0.172, 0.3514, 0.5846], ["Sm", 0.2149, 0.7299, 0.3333], ["Sm", 0.2815, 0.5059, 0.6619], ["O", 0.6336, 0.0408, 0.6871], ["O", 0.3796, 0.937, 0.4077], ["O", 0.0082, 0.6701, 0.2884], ["O", 0.8792, 0.7163, 0.6468], ["O", 0.1949, 0.8313, 0.5224], ["O", 0.5541, 0.4849, 0.8302], ["B", 0.9081, 0.0814, 0.6944], ["O", 0.9398, 0.7151, 0.4079], ["B", 0.1869, 0.6844, 0.7685], ["O", 0.5095, 0.1662, 0.4347], ["O", 0.7043, 0.2426, 0.4876], ["Sm", 0.4005, 0.2045, 0.6539], ["O", 0.6349, 0.8775, 0.595], ["O", 0.2371, 0.1081, 0.4607], ["O", 0.8796, 0.6412, 0.8036], ["B", 0.4555, 0.0676, 0.5693], ["O", 0.5804, 0.3637, 0.4836], ["O", 0.0388, 0.391, 0.6661], ["B", 0.8068, 0.2827, 0.3623], ["B", 0.2169, 0.9014, 0.5661], ["O", 0.7589, 0.2695, 0.7837], ["O", 0.0623, 0.3126, 0.2821], ["O", 0.4275, 0.4048, 0.2402], ["O", 0.7025, 0.6528, 0.2861], ["Sm", 0.6714, 0.7438, 0.6427], ["O", 0.7602, 0.9867, 0.8512], ["O", 0.0165, 0.099, 0.3532], ["O", 0.3809, 0.3818, 0.687], ["O", 0.3026, 0.621, 0.4737], ["O", 0.9054, 0.2962, 0.5899], ["B", 0.4943, 0.0348, 0.428], ["O", 0.3057, 0.9472, 0.8757], ["Sm", 0.5211, 0.4806, 0.5442], ["O", 0.0266, 0.4754, 0.2367], ["B", 0.0003, 0.6646, 0.8276], ["B", 0.9486, 0.3093, 0.8736], ["B", 0.8088, 0.6088, 0.6154], ["O", 0.7172, 0.6076, 0.5823], ["O", 0.5052, 0.6439, 0.5001], ["O", 0.1379, 0.8436, 0.6094], ["B", 0.7005, 0.1183, 0.4783], ["O", 0.3446, 0.2891, 0.5772], ["Sm", 0.694, 0.0908, 0.599], ["Sm", 0.4177, 0.3138, 0.4154], ["B", 0.2242, 0.2762, 0.5665], ["Sm", 0.7996, 0.569, 0.3399], ["B", 0.913, 0.8126, 0.3935], ["Sm", 0.9956, 0.3871, 0.7566], ["O", 0.085, 0.4431, 0.4504], ["O", 0.6128, 0.7587, 0.34], ["O", 0.7795, 0.8938, 0.2781], ["Sm", 0.3097, 0.0206, 0.786], ["O", 0.294, 0.2053, 0.7484], ["Sm", 0.4748, 0.5296, 0.3136], ["B", 0.2954, 0.3165, 0.7281], ["O", 0.8384, 0.8007, 0.3515], ["O", 0.2073, 0.3586, 0.745], ["O", 0.7444, 0.7844, 0.7899], ["B", 0.6242, 0.1848, 0.79], ["Sm", 0.0695, 0.6311, 0.6518], ["O", 0.286, 0.1641, 0.8551], ["O", 0.1777, 0.0396, 0.6601], ["Sm", 0.1693, 0.8754, 0.4421], ["B", 0.7119, 0.9674, 0.2694], ["O", 0.3447, 0.4276, 0.47], ["B", 0.5376, 0.0457, 0.7155], ["O", 0.1722, 0.9192, 0.3471], ["O", 0.3933, 0.6994, 0.3194], ["O", 0.9791, 0.059, 0.8824], ["O", 0.5758, 0.7469, 0.7272], ["O", 0.7838, 0.0864, 0.2472], ["B", 0.8681, 0.0762, 0.8786], ["O", 0.5369, 0.2259, 0.8038], ["B", 0.7758, 0.4377, 0.6724], ["O", 0.0684, 0.6081, 0.8006], ["B", 0.6192, 0.5748, 0.8637], ["Sm", 0.9858, 0.0966, 0.2606], ["O", 0.2516, 0.6551, 0.612], ["Sm", 0.1009, 0.3329, 0.3725], ["O", 0.5764, 0.9082, 0.2861], ["B", 0.5261, 0.7934, 0.3167], ["O", 0.8716, 0.1908, 0.9001], ["O", 0.7604, 0.3496, 0.3409], ["Sm", 0.4296, 0.7541, 0.5581], ["O", 0.1342, 0.1804, 0.5276], ["O", 0.8252, 0.4944, 0.622], ["Sm", 0.9297, 0.8027, 0.7323], ["B", 0.014, 0.0601, 0.4017], ["O", 0.321, 0.0336, 0.5731], ["O", 0.9202, 0.1488, 0.6474], ["B", 0.1513, 0.9137, 0.6573], ["O", 0.8744, 0.4849, 0.7105], ["Sm", 0.0009, 0.2861, 0.5156], ["O", 0.9287, 0.145, 0.7414], ["O", 0.6896, 0.621, 0.7245], ["O", 0.8491, 0.9431, 0.694], ["O", 0.9357, 0.4207, 0.8846], ["O", 0.1637, 0.6701, 0.4199], ["Sm", 0.1235, 0.1775, 0.8107], ["B", 0.1526, 0.1463, 0.4782], ["B", 0.0605, 0.4306, 0.28], ["B", 0.1127, 0.9274, 0.3067], ["O", 0.3328, 0.8852, 0.2606], ["O", 0.0429, 0.7475, 0.8687], ["O", 0.4279, 0.0527, 0.7028], ["B", 0.6572, 0.7061, 0.7502], ["O", 0.8594, 0.2226, 0.3849], ["O", 0.5472, 0.1819, 0.5942], ["O", 0.6441, 0.3606, 0.6843], ["Sm", 0.8984, 0.8356, 0.8616], ["O", 0.4671, 0.5968, 0.6073], ["Sm", 0.6866, 0.4412, 0.771], ["B", 0.7352, 0.7763, 0.3115], ["O", 0.7923, 0.1031, 0.5059], ["O", 0.5591, 0.0465, 0.7723], ["B", 0.9644, 0.2855, 0.6343], ["O", 0.0629, 0.1599, 0.4424], ["O", 0.981, 0.9346, 0.4211], ["O", 0.6028, 0.0234, 0.4457], ["O", 0.1248, 0.8275, 0.699], ["O", 0.2065, 0.1879, 0.2308], ["B", 0.602, 0.2625, 0.4705], ["O", 0.0541, 0.9316, 0.2665], ["H", 0.4291, 0.9123, 0.262], ["H", 0.9996, 0.7299, 0.264], ["H", 0.3075, 0.867, 0.2243], ["H", 0.0132, 0.5507, 0.2473], ["H", 0.2915, 0.0183, 0.8899], ["H", 0.8694, 0.3992, 0.9116], ["H", 0.3772, 0.24, 0.8559], ["H", 0.2175, 0.8623, 0.878]]}, "definitions": "The barrier for holes is the channel's valence edge less the insulator's, and that for electrons is the insulator's conduction edge less the channel's. By our own rule, the glass's valence edge passes over one filled level for every 20 anions, which in oxides usually puts it 0.2 to 0.7 eV under the highest, and with nitrogen can put it further. Its conduction edge passes over up to as many empty levels that are spread over fewer than ten atoms.", "run_times": ["r²SCAN and HSE06 on the channel in our DFT code, 2 runs (3 to 12 atoms): 24 to 45 s each on 16 vCPUs (AMD EPYC, Intel Xeon).", "melt, quench and vibrations of the glass with PET-MAD, 6 runs (115 atoms): 2,542 to 2,805 s each on 4 vCPUs (AMD EPYC).", "r²SCAN relaxation of the glass in our DFT code, 6 runs (115 atoms): 253 to 701 s each on 16 vCPUs (AMD EPYC, Intel Xeon).", "levels of the glass in our DFT code, once with HSE06 and twice with dielectric-dependent PBE0, 6 runs (115 atoms): 222 to 507 s each on 16 vCPUs (AMD EPYC, Intel Xeon).", "melt and quench of the film with PET-MAD, 16 runs (147 atoms): 1,626 to 2,981 s each on 4 vCPUs (AMD EPYC).", "relaxation of the sheet on the film with PET-MAD and D3, 16 runs (183 atoms): 457 to 768 s each on 4 vCPUs (AMD EPYC).", "r²SCAN+rVV10 relaxation of the stack in our DFT code, 16 runs (183 atoms): 88 to 187 s each on 16 vCPUs (AMD EPYC, Intel Xeon)."]}